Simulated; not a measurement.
{"formula": "TaNb2Mo", "space_group": "I4/mmm", "property": "Bader charges", "method": {"name": "r²SCAN, with Bader's analysis of the density", "program": "our DFT code", "known_error": "In our tests on over 100 crystals, our DFT code's and VASP's mean charges of an element differed by 0.01 e in the median, and by about 0.3 e at most, in perchlorates, where our DFT code's match a calculation with all the electrons."}, "notes": ["Sites are numbered by element in the order of the structure's list, and are given only where an element's atoms differ by 0.05 e or more.", "A Bader charge is not an oxidation state: in a salt it's usually smaller, and in an alloy it also counts how the atoms share the space.", "Our own script averages the atoms' charges, and gives any maximum of the density on a bond between two like atoms of a non-metal or metalloid to those atoms.", "Electrons between the atoms, as in an electride, count as an atom's unless the density has a maximum there.", "The values leave out spin–orbit coupling."], "structure": {"cell": {"a": 4.588, "c": 13.17}, "sites": [["Ta", "4e", 0, 0, 0.1293], ["Nb", "4c", 0, 0.5, 0], ["Nb", "4e", 0, 0, 0.3698], ["Mo", "4d", 0, 0.5, 0.25]], "relaxed_in": "r²SCAN", "starting_structure": "a calculated one from the Alexandria database"}, "values": {"mean_charges_e": {"Ta": 0.16, "Nb": 0.22, "Mo": -0.59}, "charges_of_unlike_sites_e": {"Nb1": 0.07, "Nb2": 0.37}, "mean_basin_volumes_Å3": {"Ta": 17.5, "Nb": 16.8, "Mo": 18.3}}, "ground_state": {"method": "r²SCAN", "program": "our DFT code", "energy_above_hull_meV_per_atom": 21, "magnetic_order": "none"}, "run_times": {"this_property": ["Our DFT code, r²SCAN single point with Bader charges (8 atoms, 800 k-points): 48 s on 4 vCPUs (Intel Xeon)."]}}